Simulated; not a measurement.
{"formula": "Tl2Cr2TeSe6", "space_group": "C2/m", "property": "electric field gradients and quadrupole couplings", "method": {"name": "r²SCAN+rVV10", "program": "dft", "known_error": "In our tests on 74 crystals, none a known magnet or with a U, 83 quadrupole couplings lay typically 10% from the measured ones, but small ones can be far off, and in four salts with nearly degenerate d orbitals Fe's Mössbauer splittings were mostly 1.6 to 3 times too large."}, "notes": ["The gradients are for atoms at rest. Vzz is the tensor's principal value of largest size. A coupling is the size of eQVzz/h, for the isotope's tabulated quadrupole moment Q (Stone, IAEA, INDC(NDS)-0833, 2021). A site's number counts its element's sites in the structure's order.", "Spin–orbit coupling is left out, which can move the gradients at and beside Tl and Te. In our tests it moved some heavy elements' by next to nothing, and Bi's in Bi₂Se₃ by over half.", "We haven't compared a gradient at Tl with measurement, so the known error doesn't cover it.", "The gradients are those of the magnetic state, whose order, uneven filling of the orbitals or slight distortion can give a site a gradient or an asymmetry that the structure's symmetry forbids. Where it makes a site's atoms differ, the largest is given. An NQR line leaves out the hyperfine field of that order, which would split it.", "The remaining notes are on the crystal's structure and ground state.", "The ground state's two gaps alone don't show whether spin–orbit coupling has inverted the bands.", "r²SCAN+rVV10 can choose the wrong magnetic order, or give one to a crystal that really has none."], "caution": "The crystal's structure or ground state is in some doubt; see the notes after the results.", "structure": {"cell": {"a": 6.586, "b": 11.421, "c": 7.888, "beta": 104.95}, "sites": [["Tl", "4g", 0, 0.1573, 0], ["Cr", "4h", 0, 0.3321, 0.5], ["Te", "2c", 0, 0, 0.5], ["Se", "4i", 0.3033, 0, 0.3098], ["Se", "8j", 0.2392, 0.1776, 0.6909]], "relaxed_in": "r²SCAN+rVV10", "starting_structure": "a calculated one from the Alexandria database"}, "values": {"sites": {"Tl": {"Vzz_1e21_V_per_m2": -11.1, "asymmetry": 0.01}, "Cr": {"Vzz_1e21_V_per_m2": 0.131, "asymmetry": 0.62, "Vzz_axis": "along c", "isotope": "53Cr", "quadrupole_coupling_size_MHz": 0.476, "highest_NQR_line_MHz": 0.253}, "Te": {"Vzz_1e21_V_per_m2": -1.04, "asymmetry": 0.25}, "Se1": {"Vzz_1e21_V_per_m2": 13.9, "asymmetry": 0.06}, "Se2": {"Vzz_1e21_V_per_m2": 17.1, "asymmetry": 0.23}}}, "ground_state": {"method": "r²SCAN+rVV10", "program": "dft", "energy_above_hull_meV_per_atom": 14, "magnetic_order": "ferromagnetic"}, "notes_on_the_results": {"notes": ["By Löwdin's projections, Cr's d orbitals hold 4.72 electrons, and dxy + dx²−y² − (dxz + dyz)/2 − dz² is +0.01, with z along the axis of Vzz. These counts move charge from anions to cations, so they compare only between sites with like neighbours, and to about 0.03 electron. A positive imbalance makes Vzz more positive, but uneven p orbitals, which aren't counted, often outweigh it.", "The remaining notes are on the crystal's structure and ground state.", "The gap depends on the magnetic order: on the k-points of the final runs in r²SCAN+rVV10, an order with opposed spins at +4.7 meV per Cr has a gap about 0.5 eV wider than the given order's.", "Calculated moments can open a gap as narrow as this crystal's in one that is really a metal, as r²SCAN's do in TaSe₂, though a real gap may also be wider."]}, "run_times": {"this_property": ["r²SCAN+rVV10 single point with electric field gradients (11 atoms, 160 k-points, spin-polarised): 40 s on 16 vCPUs (Intel Xeon).", "r²SCAN+rVV10 single point (11 atoms, 160 k-points, spin-polarised): 53 s on 16 vCPUs (Intel Xeon).", "Together these used 25 vCPU-minutes."]}}